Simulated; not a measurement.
{"formula": "CuF2", "space_group": "P2_1/c", "property": "surface energy and band edges", "of": {"face": "(1 0 0)", "termination": "F, with Cu at 0.71 Å beneath it as cut"}, "method": {"name": "r²SCAN on a slab, with HSE06 for the band edges that are marked so", "program": "dft", "known_error": "Magnets with a gap are untested, and on ten faces of other crystals ionisation energies were on average 0.8 eV too low in r²SCAN and 0.4 eV off in HSE06, and up to 1.7 and 1.1 too low."}, "notes": ["The slab was started in the crystal's magnetic order, and no other was tried at the face.", "The moments are sizes, for each element's outermost atoms, however deep those lie. Each is within a sphere whose radius is about 0.4 of its atom's shortest bond, so a change in that bond at the face changes the value by that alone.", "The cut breaks 16.7 Cu–F (2.34 Å) bonds per nm², for the two new faces together.", "The slab's atoms weren't shaken in DFT, so any distortion that orders the orbitals at the face may have been missed. In our tests with a U on six faces whose ions have a choice of orbitals, shaking lowered two surface energies, by 12 and 23%.", "The slab is bare and stoichiometric. A learned potential (PET-OMat) chose its cut and starting positions, from which r²SCAN relaxed it, with its middle held. A reconstruction may have been missed.", "The remaining notes are on the crystal's structure and ground state.", "r²SCAN can choose the wrong magnetic order, or give one to a crystal that really has none."], "caution": "The crystal's structure or ground state is in some doubt; see the notes after the results.", "structure": {"cell": {"a": 3.331, "b": 4.528, "c": 5.303, "beta": 120.58}, "sites": [["Cu", "2a", 0, 0, 0], ["F", "4e", 0.2483, 0.1993, 0.7904]], "relaxed_in": "r²SCAN", "starting_structure": "a measured one from the Crystallography Open Database", "slab": {"atoms": 36, "thickness_A": 17.2, "surface_cell": {"a": 4.53, "b": 5.3, "gamma": 90.0}}}, "values": {"surface_energy_J_per_m2": 0.28, "ionisation_energy_eV": 7.2, "electron_affinity_eV": 5.83, "ionisation_energy_hse06_eV": 9.01, "electron_affinity_hse06_eV": 4.31, "gap_at_face_eV": 1.37, "tensile_surface_stress_averaged_over_directions_N_per_m": 0.6, "outer_atoms_move_out_from_slab_middle_A": {"F": -0.04}, "moment_within_spheres_of_topmost_atoms_μB": {"Cu": 0.73}, "their_moment_within_spheres_in_the_crystal_μB": {"Cu": 0.74}}, "ground_state": {"method": "r²SCAN", "program": "dft", "energy_above_hull_meV_per_atom": 0, "magnetic_order": "antiferromagnetic"}, "notes_on_the_results": {"notes": ["The remaining notes are on the crystal's structure and ground state.", "Only estimates put some other structures of this formula higher, so one may still be lower. They rest partly on a stored DFT result in the DFT code's r²SCAN, and partly on a structure that a learned potential relaxed, and DFT didn't.", "Without a U, the gap in r²SCAN of a compound with moments on an open d shell can be several times too narrow."]}, "run_times": {"this_property": ["The learned potential PET-OMat, first guess at the structure, which DFT may not use (12 atoms): 10 s on 4 vCPUs (AMD EPYC).", "The learned potential PET-OMat, screening and relaxations of candidate slabs, 3 runs (at most 96 atoms): from 1.7 min (1 face) to 5.2 min (14 faces) on 16 vCPUs (AMD EPYC), summing to 8.6 min.", "r²SCAN relaxation in a fixed cell, 6 runs (spin-polarised, cell with vacuum): from 22 s (24 atoms, 16 k-points, 6 steps) to 1.9 min (96 atoms, 8 k-points, 4 steps) on 16 vCPUs (AMD EPYC), summing to 6.2 min.", "r²SCAN single point, 8 runs (spin-polarised, cell with vacuum): from 14 s (24 atoms, 20 k-points) to 1.8 min (96 atoms, 8 k-points) on 16 vCPUs, summing to 5.1 min.", "r²SCAN single point, 4 runs (spin-polarised): from 13 s (12 atoms, 100 k-points) to 27 s (24 atoms, 9 k-points, cell with vacuum) on 4 vCPUs (AMD EPYC), summing to 67 s.", "r²SCAN single point with band energies, 3 runs (spin-polarised, cell with vacuum): from 62 s (36 atoms, 20 k-points, bands at 28 k-points) to 3.8 min (96 atoms, 8 k-points, bands at 22 k-points) on 16 vCPUs (AMD EPYC), summing to 6.2 min.", "r²SCAN single point with band energies (12 atoms, 75 k-points, bands at 1 k-point, spin-polarised): 10 s on 4 vCPUs (AMD EPYC).", "HSE06 single point with band energies (12 atoms, 75 k-points, bands at 4 k-points, spin-polarised): 24 s on 16 vCPUs (AMD EPYC).", "HSE06 single point, 3 runs (spin-polarised, cell with vacuum): from 72 s (24 atoms, 9 k-points) to 4.9 min (60 atoms, 6 k-points) on 16 vCPUs (AMD EPYC), summing to 7.7 min.", "Together these used 9.2 vCPU-hours.", "These runs were for 3 cuts of its faces together."]}}